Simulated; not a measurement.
{"fragment": "Co(CH2CHCH2)(CO)3", "formula": "CoC6H5O3", "covered_by": "Si*, 22 in the cell, or 14.1 a nm²", "face": "CoSi(100)", "about": "Part of a network of reactions for the thermal atomic layer deposition of CoSi on itself. The slab was cut from the crystal at rev-vdW-DF2's lattice (a = 4.419 Å), and is 7.5 Å thick, with its lowest 50% of atoms held and Co and Si outermost. In rev-vdW-DF2 it had the lowest surface energy, by only 1 to 3%, of 29 endings of 6 low-index faces that aren't polar, each in its smallest cell, at chemical potentials midway between those of the film's equilibria with its two neighbouring solids. In rev-vdW-DF2's tests of this slab with Cl, CO and an adatom, a finer k-mesh than the energies' moved an energy of adsorption by up to 0.008 eV (0.5%), a wider cell (where the site was the same) by 0.005 eV (0.3%), and more held layers by 0.01 eV (0.7%), where the percentages are of those energies' mean size. The clean slab has no moment in rev-vdW-DF2, but r²SCAN+rVV10 has a magnetic state that is 20 meV an atom lower, which isn't used.", "method": "Plane-wave PAW DFT in our DFT code. rev-vdW-DF2 made the structures and vibrations, from starts that learned potentials proposed, and r²SCAN+rVV10, optB88-vdW and RPBE are single points on those structures. optB88-vdW is close kin to rev-vdW-DF2, so their agreement shows little. RPBE has no dispersion, so it binds large fragments too weakly, to the slab and to each other. A star marks what is adsorbed. Energies are electronic, with no zero-point energy unless they say so. PET-MAD ran with D3 dispersion. The slab is Co64Si64, with its lowest 64 atoms held, in a cell of 1.56 nm² by 30 Å, with a dipole correction. Its k-mesh is 2×2 shifted for structures and 2×2 shifted for energies, which are extrapolated from a Gaussian smearing of 0.2 eV. Each energy had a search for lower electronic states. rev-vdW-DF2's also tested for a magnet, and the other methods have spin only where it found one. In a bond or a structure the slab's atoms are marked (s) and the layer's (l), and z is from the slab's highest atom under the layer alone. Atoms count as bonded within 1.22 times the sum of their covalent radii plus 0.1 Å, and hollows of different stacking aren't told apart. Wavenumbers are with the slab held still, so by the reduced mass the stretch of a bond to one of its atoms is too low, by up to about half where that atom is much the lighter. The layer is held still too, so the stretch of a heavy atom's bond to one of its light atoms can be several times too low. The layer serves as the surface. Its atoms stay near their places in the lowest arrangement found in which all touch the slab, and none of the slab's moves by over about 1.8 Å. Each energy is taken against that layer alone. Whatever the equation names is added to the whole layer. Whether such a layer would form, or last at a process's temperature, isn't tested here.", "the_layer_alone_in_rev-vdW-DF2": {"copies_by_their_bonds": {"Si to 1 Co and 1 Si": 10, "Si to 2 Co and 2 Si": 4, "Si to 2 Co and 3 Si": 2, "Si to 1 Co": 2, "Si to 2 Co and 1 Si": 2, "Si to 1 Si": 2}, "contacts_of_bonding_length_between_copies": {"Si–Si": 30}}, "known_errors": ["Against 9 binding energies of H, O and small molecules on Ru, Rh and Ir, derived from measurements, the mean absolute error was 0.33 eV (29% of the mean size) in rev-vdW-DF2, 0.49 (43%) in r²SCAN+rVV10, 0.33 (29%) in optB88-vdW and 0.29 (25%) in RPBE. In rev-vdW-DF2, all of them were too strong. RPBE's error is mostly that of NH₃ and two alkanes, which it binds too weakly or not at all. In rev-vdW-DF2, 7 differences between them of over 0.2 eV (0.61 on average) were 25% off, and 100% had the right sign. So rev-vdW-DF2 missed our pass mark (0.2 eV and 25%, with differences under 50% off and 85% right in sign). Trends between faces are barely tested. No measured case had a halogen, a precursor or a large ligand, or was on Mo or a compound.", "In all 26 whole reactions that were checked against tabulated enthalpies (of metal halides, carbonyls and RuO₄), all four methods put the way from the gaseous precursor to the film too far uphill, by a mean 1.6 to 1.9 eV a molecule (47% to 57% of the mean size). Their spread doesn't show this error, and how it's shared among the steps is unknown.", "That check is of clean faces. Among spectators only two values were checked, water's binding among O on Ru and CO's barrier to burning among O on Rh (with 0.44 of a layer, against the measured 0.5), and the mean absolute error was 0.18 eV (20% of the mean size) in rev-vdW-DF2, 0.33 (37%) in r²SCAN+rVV10, 0.18 (21%) in optB88-vdW and 0.27 (30%) in RPBE. These are too few for a pass.", "A lower arrangement may exist. A fragment that is no step's reactant has seldom had such a start.", "Of 161 random states and tops on covered faces, a search twice as long from another seed found one lower by over 0.1 eV for 29 (18%), by 1.12 eV at most, and only a higher one for 25. It found one for 1 of the 2 that had none.", "In 14 random cases with no spin in the narrower cells, VASP's r²SCAN+rVV10 gave the saddles' heights over their two ends within 0.008 eV of this program's on average (1.0% of their mean size), and 0.04 eV at worst."], "search": "The learned potential PET-MAD relaxed 112 starts, and then 96 changes to the lowest. The starts brought the free molecule down onto the layer, so a lower form may lie behind a barrier. Another learned potential relaxed the lowest again, with more starts. DFT relaxed 6 of the proposed structures. The given state is from one that was taken from the path of a step.", "reaction": "Co(CH2CHCH2)(CO)3(g) → Co(CH2CHCH2)(CO)3*", "its_energy_eV": {"clean": {"rev-vdW-DF2": -2.01, "r²SCAN+rVV10": -2.34, "optB88-vdW": -1.94, "RPBE": -0.17}}, "in_rev-vdW-DF2": {"bonded": "Co to 2 Si; C to 1 Si (×2)", "bonded_on_the_clean_face": "Co to 2 Co and 1 Si; C to 1 Co (×2); C to 1 Co and 1 Si; O to 1 Si", "bonds_to_the_slab_Å": {"Co1–Si(l)": [2.37, 2.52], "C7–Si(l)": [1.91], "C14–Si(l)": [2.05]}, "own_bonds_Å": {"Co1–C2": 2.13, "Co1–C5": 2.25, "C2–C5": 1.4, "C5–C7": 1.5, "Co1–C10": 1.77, "C10–O11": 1.16, "Co1–C12": 1.77, "C12–O13": 1.16, "Co1–C14": 2.12, "C14–O15": 1.19}, "bader_charge_e": -1.41, "bader_charges_e": {"Co1": 0.4, "C2": -0.09, "C5": -0.09, "C7": -0.62, "C10": 0.85, "O11": -1.13, "C12": 0.88, "O13": -1.12, "C14": 0.46, "O15": -1.09}, "work_function_eV": {"the_layer_alone": 4.49, "with_it": 4.41}, "structure_Å": "Co1 0.00 0.00 3.79; C2 0.54 0.56 5.77; H3 -0.03 1.42 6.12; H4 0.41 -0.34 6.38; C5 1.71 0.77 5.03; H6 2.44 -0.05 4.99; C7 2.25 2.13 4.72; H8 1.50 2.91 4.90; H9 3.12 2.34 5.37; C10 -1.06 1.42 3.87; O11 -1.72 2.34 4.09; C12 0.39 -1.65 4.29; O13 0.67 -2.70 4.70; C14 -1.87 -0.95 3.44; O15 -2.55 -1.25 4.37; Si(l) 0.94 -0.98 1.84; Si(l) 0.79 1.43 1.87; Si(l) 2.80 2.25 2.89; Si(l) -2.70 -1.24 1.59"}, "doubts": ["Some of these results are doubtful; see the notes after them."], "notes_on_the_results": {"doubts": ["Co(CH2CHCH2)(CO)3* moves an atom of the slab or the layer by 0.99 Å, so it doesn't simply lie on the face as that was cut.", "Co(CH2CHCH2)(CO)3* on the clean face has a moment, but r²SCAN+rVV10 would make the whole slab a magnet. So that method ran without spin, and its energy includes rev-vdW-DF2's change with spin, of -0.00 eV.", "In rev-vdW-DF2 2 of 6 starts of Co(CH2CHCH2)(CO)3* on the clean face didn't stay as they were. The lowest of those became Co(CH2CHCH2)(CO)2* + CO*, 0.00 eV below the given state, which may be short-lived."]}, "run_times": ["a search for a fragment's layers with the learned potential PET-MAD (160 atoms): 7,965 s on 16 vCPUs (AMD EPYC).", "anneals by molecular dynamics, and relaxations with a learned potential, and not DFT (150 atoms): 121 s on one shared H100.", "relaxations with a learned potential, and not DFT, 2 runs (150 to 165 atoms): 2 to 47 s each on one shared H100.", "rev-vdW-DF2 relaxation of a slab in our DFT code, 11 runs (150 to 165 atoms): 144 to 1,903 s each on 16 vCPUs (AMD EPYC, Intel Xeon).", "rev-vdW-DF2 single point on a slab in our DFT code, with a search for lower electronic states, 4 runs (150 to 165 atoms): 52 to 1,784 s each on 16 vCPUs (AMD EPYC, Intel Xeon).", "a search for a fragment's poses with the learned potential PET-MAD (165 atoms): 1,883 s on 16 vCPUs (Intel Xeon).", "r²SCAN+rVV10 single point on a slab in our DFT code, with a search for lower electronic states, 2 runs (150 to 165 atoms): 496 to 668 s each on 16 vCPUs (Intel Xeon).", "optB88-vdW single point on a slab in our DFT code, with a search for lower electronic states, 2 runs (150 to 165 atoms): 60 to 93 s each on 16 vCPUs (AMD EPYC).", "RPBE single point on a slab in our DFT code, with a search for lower electronic states, 2 runs (150 to 165 atoms): 80 to 102 s each on 16 vCPUs (AMD EPYC, Intel Xeon).", "rev-vdW-DF2 force constants of an adsorbate by finite differences in our DFT code, 3 runs (165 atoms): 1,094 to 1,121 s each on 16 vCPUs (AMD EPYC)."]}